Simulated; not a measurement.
{"formula": "Ba3MgSi2", "space_group": "Ibam", "property": "Bader charges", "method": {"name": "r²SCAN, with Bader's analysis of the density", "program": "our DFT code", "known_error": "In our tests on over 100 crystals, our DFT code's and VASP's mean charges of an element differed by 0.01 e in the median, and by about 0.3 e at most, in perchlorates, where our DFT code's match a calculation with all the electrons."}, "notes": ["Sites are numbered by element in the order of the structure's list, and are given only where an element's atoms differ by 0.05 e or more.", "A Bader charge is not an oxidation state: in a salt it's usually smaller, and in an alloy it also counts how the atoms share the space.", "Our own script averages the atoms' charges, and gives any maximum of the density on a bond between two like atoms of a non-metal or metalloid to those atoms."], "caution": "The crystal's structure or ground state is in some doubt; see the notes after the results.", "values": {"mean_charges_e": {"Ba": 1.1, "Mg": 1.43, "Si": -2.36}, "charges_of_unlike_sites_e": {"Ba1": 1.0, "Ba2": 1.15}, "mean_basin_volumes_Å3": {"Ba": 32.9, "Mg": 8.7, "Si": 50.6}}, "structure": {"cell": {"a": 7.806, "b": 15.335, "c": 6.966}, "sites": [["Ba", "4a", 0, 0, 0.25], ["Ba", "8j", 0.1877, 0.3197, 0], ["Mg", "4b", 0.5, 0, 0.25], ["Si", "8j", 0.207, 0.6067, 0]], "relaxed_in": "r²SCAN", "starting_structure": "a calculated one from the Alexandria database"}, "ground_state": {"method": "r²SCAN", "program": "our DFT code", "energy_above_hull_meV_per_atom": 77, "magnetic_order": "none"}, "notes_on_the_results": {"notes": ["The remaining notes are on the crystal's structure and ground state.", "In r²SCAN, a gap as narrow as this crystal's is often half the real one, or less."]}, "run_times": {"this_property": ["Our DFT code, r²SCAN single point with Bader charges (12 atoms, 96 k-points): 27 s on 4 vCPUs (AMD EPYC)."]}}